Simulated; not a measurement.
{"series": "Selective deposition: MoO₂Cl₂ [dichlorodioxomolybdenum], after Si(nPr)(OMe)₃ [trimethoxy(propyl)silane], on two surfaces. The first is bare Mo(110), and the second is each member in turn", "what_changes": "the second surface", "about": "These values are gathered from the members' own records, and the series may have further members that aren't given here. A pair of members is compared in the methods that have both. The methods disagree on it if two put it in opposite orders, each by more than any stated margin, and it's otherwise too close to tell if one is within that margin. Signs are counted likewise. A percentage is null where the mean size is within the margin. Agreement between methods doesn't show that they're right.", "quantities": [{"quantity": "the inhibitor's binding energy on the first clean surface less that on the second, in eV, which is negative where the first binds it more strongly", "methods_and_checks": ["Plane-wave PAW DFT, on periodic slabs. Learned potentials quenched any glass and proposed the poses and paths, and r²SCAN+rVV10 refined the lowest, so it gives the structures, bond lengths and charges. The other functionals' energies are single points on those structures, with hybrids only where the slab has a gap. A lower pose or path may exist, and only a few sorts of first reaction were searched. This method's transition states missed our check against measurements: r²SCAN+rVV10 put 18 of 19, mostly of small molecules on silicon and metals, lower against the gas than experiments do, and was off by 0.38 eV on average (76% of their mean size, or 3.7 decades in a rate at 250 °C), and rev-vdW-DF2 by 0.30 eV (59%). A second check judged r²SCAN+rVV10's mean errors by pass marks that we fixed beforehand. Its measurements are mostly of small molecules, and its desorptions mostly of weakly bound ones, near 200 K. The 55 free-energy barriers to desorption from metals were 22% off, mostly too high, which passes, but is no better than guessing one value for all (rev-vdW-DF2 was 30% off, mostly too low, and misses). Without Au and Ag r²SCAN+rVV10's error is 32%, which would miss. The 31 on bare oxides and graphite were 18% off, which passes (rev-vdW-DF2 was 29% off, and misses). The 20 prefactors of desorption were 1.5 decades off, mostly too high, which only just passes, but is no better than guessing one value for all. The 16 free-energy barriers to a first reaction on metals were 26% off, mostly too low, which misses (rev-vdW-DF2 was 26% off, mostly too low, and misses). The 14 free-energy barriers to a layer's decomposition on metals were 51% off, mostly too high, which misses, and is no better than guessing one value for all (rev-vdW-DF2 was 50% off, and misses). The worst was four times too high, in a perfect layer that left its fragments no free site, and 3 more layers gave no value. The 10 chances that a precursor reacts at a collision were 4.2 decades off, too high in 8, which misses, and is no better than guessing one value for all (rev-vdW-DF2 was 4.0 decades off, too high in 8, and misses). About half of those references are our estimates from the dose that saturates a face, whereas the calculation is for its best site. The 12 chances that H₂ or CH₄ reacts at a collision with a metal were 1.6 decades off, too high in 12, which passes (rev-vdW-DF2 was 1.0 decades off, too high in 10, and passes). The 43 full layers' densities were 27% off, which misses. On metals the outcome was right for 42 of 43 molecules that react on heating, and 18 of 27 that leave whole, which misses. Another 5 of its slowest cases hadn't ended. No rate was checked for a precursor of Mo, Ru or Hf, on a native oxide, or for any precursor on a layer. These are calculated steps on ideal slabs, and no forecast of whether or where a film grows, even where the methods agree. A rule that we built on such steps called 22 of 50 published cases of selective deposition rightly (44%), where always saying “no selectivity” gets 25."], "members": [{"member": "AlN(0001), with NH₂ on three in four of the top Al atoms and NH₃ on the rest", "note": "Its binding on Mo(110) has these doubts. The bound molecule has a bond far longer than in the gas (Si–O, by 22%), so it's only loosely called whole.", "r²SCAN+rVV10": -1.2, "rev-vdW-DF2": -1.04, "optB88-vdW": -0.78}, {"member": "amorphous HfO₂ with 6.7 OH per nm²", "note": "Its binding on Mo(110) has these doubts. The bound molecule has a bond far longer than in the gas (Si–O, by 22%), so it's only loosely called whole.", "r²SCAN+rVV10": -0.48, "rev-vdW-DF2": -0.56, "optB88-vdW": -0.2}, {"member": "amorphous SiO₂ with 4.1 OH per nm²", "note": "Its binding on Mo(110) has these doubts. The bound molecule has a bond far longer than in the gas (Si–O, by 22%), so it's only loosely called whole.", "r²SCAN+rVV10": -0.61, "rev-vdW-DF2": -0.4, "optB88-vdW": -0.08}, {"member": "amorphous Ta₂O₅ with 4.7 OH per nm²", "note": "Its binding on Mo(110) has these doubts. The bound molecule has a bond far longer than in the gas (Si–O, by 22%), so it's only loosely called whole.", "r²SCAN+rVV10": -0.41, "rev-vdW-DF2": -0.43, "optB88-vdW": -0.07}, {"member": "amorphous TiO₂ with 4.1 OH per nm²", "note": "Its binding on Mo(110) has these doubts. The bound molecule has a bond far longer than in the gas (Si–O, by 22%), so it's only loosely called whole.", "r²SCAN+rVV10": -0.63, "rev-vdW-DF2": -0.6, "optB88-vdW": -0.29}, {"member": "hydroxylated monoclinic ZrO₂(-111), with 4.5 bridging OH per nm²", "note": "Its binding on Mo(110) has these doubts. The bound molecule has a bond far longer than in the gas (Si–O, by 22%), so it's only loosely called whole. Its binding on ZrO₂ has these doubts. The face has rearranged under the bound molecule, in that 1 of its Zr–O bonds parted. The binding includes that, and no barrier to it was searched for.", "r²SCAN+rVV10": 0.22, "rev-vdW-DF2": 0.06, "optB88-vdW": 0.24}], "agreement": {"margin": 0.05, "all methods": {"on_each_member's_sign": {"agree": 6, "disagree": 0}, "on_each_pair's_order": {"agree": 11, "disagree": 1, "too_close_to_tell": 3}}, "rev-vdW-DF2 against r²SCAN+rVV10": {"on_each_member's_sign": {"agree": 6, "disagree": 0}, "on_each_pair's_order": {"agree": 11, "disagree": 1, "too_close_to_tell": 3}, "mean_difference": 0.0233, "mean_absolute_difference_as_percent_of_the_mean_size": 18.6, "mean_absolute_difference_in_changes_between_members_as_percent_of_their_mean_size": 33.2}, "optB88-vdW against r²SCAN+rVV10": {"on_each_member's_sign": {"agree": 6, "disagree": 0}, "on_each_pair's_order": {"agree": 12, "disagree": 1, "too_close_to_tell": 2}, "mean_difference": 0.322, "mean_absolute_difference_as_percent_of_the_mean_size": 54.4, "mean_absolute_difference_in_changes_between_members_as_percent_of_their_mean_size": 37.6}}}]}